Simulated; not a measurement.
{"formula": "RbI", "space_group": "Fm-3m", "property": "the optical frequencies, with the atoms that move in each", "method": {"name": "lattice dynamics at Γ, starting from the crystal as relaxed in r²SCANh", "program": "our DFT code", "run_in": "r²SCANh", "as_run": ["Our DFT code calculated the vibrations at Γ by perturbation theory in r²SCANh, for the relaxed crystal."], "in_general": "The harmonic frequencies at the zone centre of the primitive cell are calculated in the ground state's own method and magnetic order, for a metal or an insulator. They leave out the longitudinal shift, anharmonicity and the rest of the zone, so they can't show that a crystal is stable. Against 15 or more crystals' measurements, r²SCAN's and HSE06's highest frequency was typically 2 or 3% off, more if soft. Our DFT code gives the force constants, or VASP the forces on displaced atoms, from which our own scripts take them. The scripts impose the crystal's symmetry and the acoustic sum rule, and find the modes."}, "notes": ["Our DFT code calculated the vibrations at Γ by perturbation theory in r²SCANh, for the relaxed crystal."], "structure": {"cell": {"a": 7.4}, "sites": [["Rb", "4a", 0, 0, 0], ["I", "4b", 0.5, 0.5, 0.5]], "relaxed_in": "r²SCANh", "starting_structure": "a measured one from the Crystallography Open Database"}, "values": {"lowest_optical_vibration_at_Γ_in_cm⁻¹": 74, "highest_vibration_at_Γ_without_the_longitudinal_shift_in_cm⁻¹": 74}, "notes_on_the_results": {"notes": ["Optical vibrations at Γ in cm⁻¹: 74 (×3). Its kinetic energy is 60% Rb and 40% I. In a polar crystal these are the transverse frequencies.", "Each element's frequency in cm⁻¹, if one of its atoms moved in every primitive cell, all in step, with the other atoms held, as a root mean square over sites and directions: Rb 57 and I 47. The root mean square of all the frequencies at Γ, with the three acoustic ones as zero, is 53 cm⁻¹."]}, "run_times": {"this_calculation": ["Our DFT code, r²SCANh DFPT Γ-point phonons with their ground state (2 atoms, 5×5×5 k-mesh): 36 s on 16 vCPUs (Intel Xeon)."]}}